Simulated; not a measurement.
{"formula": "AgAlTe2", "space_group": "I-42d", "property": "doping limits", "method": {"name": "r²SCAN+rVV10 supercells of the charged native defects, at one k-point, corrected for their size, and set against HSE06's band edges", "program": "VASP 6.6.1, with our DFT code for the band edges and the permittivity, and pydefect 0.10.1 for the correction", "known_error": "Where two crystals' limits differed by 0.75 eV or more, the one with the lower value had reached the higher measured carrier density in 26 of 26 p-type pairs, mostly against three oxides, and 36 of 47 n-type ones, and in wide gaps the limits can be too hopeful by 0.7 eV or more."}, "notes": ["The limits are from vacancies of Ag, Al and Te; interstitial Ag, Al and Te; the antisites Te on Ag, Te on Al, Ag on Te, Al on Te, Al on Ag and Ag on Al. Net charges are in brackets, with any spin. With its electrons paired, each is taken at its usual charges, or, if it has none, at growing charges of both signs, up to one that is too great for it, and beyond 4 only as far as its ions' full charges lead. Unpaired electrons are tried where one of those states has a level for them. A listed state needn't be the defect's stable one anywhere in the gap, and at a high charge may include carriers that the host traps beside it. The supercell has 48 atoms, and its images lie 11.7 Å apart. There, at one mean-value k-point, away from Γ, VASP relaxed 57 defect structures with PBEsol, and then, with r²SCAN+rVV10, each defect's best at each charge that it held. A relaxation stops, often at its first step in the second functional, once it is predicted to gain under 4 meV more in the first or 8 meV in the second, and that gain is counted. One that runs out of steps may have up to 50 meV left. The size correction (after Kumagai and Oba) uses a static permittivity of 9.3 to 9.4 by axis.", "A limit is the Fermi level at which the first of these native defects costs nothing, and says nothing of whether a dopant dissolves or is shallow.", "The remaining notes are on the crystal's structure and ground state.", "r²SCAN+rVV10 puts Cu's and Ag's filled d levels too high, so such a compound's gap is typically 0.6 to 1.1 eV too narrow, and can close.", "With spin–orbit coupling a gap in r²SCAN+rVV10 is usually too narrow, so it needn't be nearer the real one than the gap without."], "values": {"host_band_gap_eV": 2.12, "p_type_limit_above_valence_band_eV": -0.21, "n_type_limit_below_conduction_band_eV": 1.1, "growth_for_these_limits": "the best for each doping"}, "structure": {"cell": {"a": 6.344, "c": 12.019}, "sites": [["Ag", "4a", 0, 0, 0], ["Al", "4b", 0, 0, 0.5], ["Te", "8d", 0.2706, 0.25, 0.125]], "relaxed_in": "r²SCAN+rVV10", "starting_structure": "a measured one from the Crystallography Open Database"}, "ground_state": {"method": "r²SCAN+rVV10", "program": "our DFT code", "energy_above_hull_meV_per_atom": 0, "magnetic_order": "none"}, "notes_on_the_results": {"notes": ["Aligned by the mean electrostatic potential, HSE06's valence-band top lies 0.31 eV below r²SCAN+rVV10's, and its conduction-band bottom 0.10 eV above r²SCAN+rVV10's, whose gap is 1.70 eV with the supercell's settings. These values leave out spin–orbit coupling, which narrows the ground state's gap by 0.16 eV. The chemical potentials are bounded by the crystal's competing phases, calculated in our DFT code with r²SCAN+rVV10 at 0 K. Any lower form of its own formula is ignored.", "p-type limit: −0.21 eV, counted from the valence-band top into the gap, and so inside the band. Only with the Fermi level there would Al on Ag (2+) cost nothing. By HSE06's edges that is too near the edge to tell whether p-type doping is hindered. This is in the growth that favours p-type doping most, with chemical potentials, counted from the elements at 0 K, of −0.12 eV for Ag, −1.47 eV for Al and 0.00 eV for Te, in equilibrium with elemental Te and solid Ag₂Te from the Materials Project.", "In that growth, with the Fermi level at the valence-band top, the formation energies, in the order in which the donors would pin it, are 0.41 eV for Al on Ag (2+), 0.25 eV for interstitial Ag (+), 1.93 eV for Te on Ag (3+), 1.35 eV for Te on Ag (2+, spin 1/2), 2.09 eV for interstitial Al (3+), 1.46 eV for Te on Al (2+, spin 1/2), 2.23 eV for Te on Al (3+), 1.02 eV for Te on Al (+), 2.20 eV for the Te vacancy (2+), 1.17 eV for Te on Ag (+), 2.40 eV for interstitial Al (2+, spin 1/2), 4.63 eV for Al on Te (3+), 1.65 eV for Al on Ag (+, spin 1/2), 2.24 eV for Ag on Te (+), 4.49 eV for Al on Te (2+, spin 1/2), 3.09 eV for the Te vacancy (+, spin 1/2) and 4.10 eV for Al on Te (+). Where a defect costs more at a greater charge, by these energies it never takes that charge with the Fermi level in the gap. Al on Ag (2+) has 4 Te at 2.67 Å, where Ag had 4 Te at 2.78 Å.", "n-type limit: 1.10 eV, counted from the conduction-band bottom into the gap. With the Fermi level there, the Ag vacancy (−) costs nothing. This is in the growth that favours n-type doping most, with chemical potentials, counted from the elements at 0 K, of 0.00 eV for Ag, −1.10 eV for Al and −0.24 eV for Te, in equilibrium with elemental Ag and solid Ag₂Te from the Materials Project.", "In that growth, with the Fermi level at the conduction-band bottom, the formation energies, in the order in which the acceptors would pin it, are −1.10 eV for the Ag vacancy (−), −1.43 eV for Ag on Al (2−), −1.54 eV for the Al vacancy (3−), −0.75 eV for the Al vacancy (2−, spin 1/2), −0.33 eV for Ag on Al (−, spin 1/2), 0.92 eV for the Te vacancy (2−), 1.49 eV for the Te vacancy (3−, spin 1/2), 1.64 eV for interstitial Te (2−), 2.57 eV for Ag on Te (3−), 3.52 eV for Ag on Te (4−, spin 1/2), 1.91 eV for Ag on Te (2−, spin 1/2), 3.60 eV for Al on Te (3−), 2.89 eV for Al on Te (2−, spin 1/2), 1.45 eV for the Te vacancy (−, spin 1/2), 2.07 eV for interstitial Te (−, spin 1/2), 2.12 eV for Ag on Te (−) and 2.92 eV for Al on Te (−). Where a defect costs more at a greater charge, by these energies it never takes that charge with the Fermi level in the gap. Around the Ag vacancy (−), its 4 nearest Te (at first 2.78 Å away) move about 0.2 Å inwards.", "Ag on Te (3+), Ag on Te (2+), Al on Te (5+) and Al on Te (4+) are left out, since each doesn't hold that charge here, and takes electrons from the valence band or from distant atoms. Whether a defect holds a charge was tested only in PBEsol or r²SCAN, so a state that is left out might be held with the Fermi level between r²SCAN's band edge and HSE06's. The p-type limit lies beyond r²SCAN's own band edge, so such a state could pin the Fermi level sooner. A hole or an electron in a wide orbital that is made of a band's own states is taken to move with that band's edge from r²SCAN to HSE06. The formation energies above include that change, which is 0.63 eV for Te on Al (3+), 0.31 eV for Te on Al (2+, spin 1/2) and 0.31 eV for Al on Te (2+, spin 1/2)."]}, "run_times": {"this_property": ["Our DFT code, r²SCAN single point, 2 runs (8 atoms): 4 s (36 k-points) and 7 s (147 k-points) on 4 vCPUs (AMD EPYC).", "Our DFT code, r²SCAN single point with band energies, 3 runs (8 atoms): from 6 s (36 k-points, bands at 3 k-points) to 15 s (36 k-points, bands at 49 k-points) on 4 vCPUs (AMD EPYC), summing to 27 s.", "Our DFT code, HSE06 single point with band energies (8 atoms, 75 k-points, bands at 4 k-points): 1.8 min on 16 vCPUs (AMD EPYC).", "Our DFT code, r²SCAN DFPT Γ-point phonons, permittivity and Born charges with their ground state (8 atoms, 75 k-points, 6×6×6 k-mesh for the density and further k-points of its own for the field's response): 60 s on 16 vCPUs (AMD EPYC).", "pydefect, finite-size charge corrections, 92 runs: 2 to 3 s each on 4 vCPUs, summing to 3.1 min.", "Its runs, timed or not, include those on the perfect crystal, and any on an element, but not those behind its hull of competing phases."]}}